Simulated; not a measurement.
{"formula": "Y4HfIr5", "space_group": "P4/mmm", "property": "Bader charges", "method": {"name": "r²SCAN, with Bader's analysis of the density", "program": "our DFT code", "known_error": "In our tests on over 100 crystals, our DFT code's and VASP's mean charges of an element differed by 0.01 e in the median, and by about 0.3 e at most, in perchlorates, where our DFT code's match a calculation with all the electrons."}, "notes": ["A Bader charge is not an oxidation state: in a salt it's usually smaller, and in an alloy it also counts how the atoms share the space.", "Our own script averages the atoms' charges, and gives any maximum of the density on a bond between two like atoms of a non-metal or metalloid to those atoms.", "Electrons between the atoms, as in an electride, count as an atom's unless the density has a maximum there.", "The values leave out spin–orbit coupling."], "values": {"mean_charges_e": {"Y": 1.69, "Hf": 1.83, "Ir": -1.72}, "mean_basin_volumes_Å3": {"Y": 13.7, "Hf": 12.2, "Ir": 25.5}}, "structure": {"cell": {"a": 3.312, "c": 17.715}, "sites": [["Y", "2g", 0, 0, 0.1971], ["Y", "2g", 0, 0, 0.399], ["Hf", "1a", 0, 0, 0], ["Ir", "1d", 0.5, 0.5, 0.5], ["Ir", "2h", 0.5, 0.5, 0.0863], ["Ir", "2h", 0.5, 0.5, 0.2959]], "relaxed_in": "r²SCAN", "starting_structure": "a calculated one from the Alexandria database"}, "ground_state": {"method": "r²SCAN", "program": "our DFT code", "energy_above_hull_meV_per_atom": 3, "magnetic_order": "none"}, "run_times": {"this_property": ["Our DFT code, r²SCAN single point with Bader charges (10 atoms, 484 k-points): 29 s on 4 vCPUs (AMD EPYC)."]}}